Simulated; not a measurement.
{"formula": "TmTe", "space_group": "Fm-3m", "property": "the optical frequencies, with the atoms that move in each", "method": {"name": "lattice dynamics at Γ, starting from the crystal as relaxed in PBE", "program": "our DFT code", "run_in": "PBE", "as_run": ["Our DFT code calculated the vibrations at Γ by perturbation theory in PBE, for the relaxed crystal, in its magnetic order."], "in_general": "The harmonic frequencies at the zone centre of the primitive cell are calculated in the ground state's own method and magnetic order, for a metal or an insulator. They leave out the longitudinal shift, anharmonicity and the rest of the zone, so they can't show that a crystal is stable. Against 15 or more crystals' measurements, r²SCAN's and HSE06's highest frequency was typically 2 or 3% off, more if soft. Our DFT code gives the force constants, or VASP the forces on displaced atoms, from which our own scripts take them. The scripts impose the crystal's symmetry and the acoustic sum rule, and find the modes.", "caveats": ["The ground state's runs didn't search the filling of the open d or f shell, so a state of lower energy, perhaps with a gap, may have been missed.", "Its ground states have the 4f electrons of Tm in the valence, without multiplets, so a moment is a spin moment alone. The real Tm²⁺ ion also has a larger orbital moment."]}, "notes": ["Our DFT code calculated the vibrations at Γ by perturbation theory in PBE, for the relaxed crystal, in its magnetic order."], "structure": {"cell": {"a": 6.289}, "sites": [["Tm", "4a", 0, 0, 0], ["Te", "4b", 0.5, 0.5, 0.5]], "relaxed_in": "PBE", "starting_structure": "a measured one from the Crystallography Open Database"}, "values": {"lowest_optical_vibration_at_Γ_in_cm⁻¹": 119, "highest_vibration_at_Γ_without_the_longitudinal_shift_in_cm⁻¹": 119}, "notes_on_the_results": {"notes": ["Optical vibrations at Γ in cm⁻¹: 119 (×3). Its kinetic energy is 57% Te and 43% Tm.", "Each element's frequency in cm⁻¹, if one of its atoms moved in every primitive cell, all in step, with the other atoms held, as a root mean square over sites and directions: Tm 78 and Te 90. The root mean square of all the frequencies at Γ, with the three acoustic ones as zero, is 84 cm⁻¹."]}, "run_times": {"this_calculation": ["Our DFT code, PBE DFPT Γ-point phonons with their ground state (2 atoms, 15×15×15 k-mesh, spin-polarised): 40 s on 16 vCPUs (Intel Xeon)."]}}